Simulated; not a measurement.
{"formula": "CaCuGe2O6", "space_group": "C2/c", "property": "altermagnetism and spin splitting", "method": {"name": "r²SCAN+U (U = 3 eV on Cu)", "program": "dft", "known_error": "Its classing of a given order agreed with a second analysis for all 137 antiferromagnets in our tests, so it is as sure as the calculated order and structure."}, "notes": ["The remaining notes are on the crystal's structure and ground state.", "A real form can lie above another if it is made at high pressure or temperature. DFT can also misrank two forms, as r²SCAN puts rutile above anatase, and hcp Co above bcc.", "In our tests on ten oxides and oxychlorides of divalent Cu, the gap in r²SCAN with a U missed measured ones by 0.4 eV on average, and was from 1.0 too narrow to 0.4 too wide.", "r²SCAN+U can choose the wrong magnetic order, or give one to a crystal that really has none."], "caution": "The crystal's structure or ground state is in some doubt; see the notes after the results.", "values": {"is_altermagnet": false, "largest_spin_moment_within_a_sphere_μB": 0.76}, "structure": {"cell": {"a": 10.274, "b": 9.067, "c": 5.376, "beta": 107.42}, "sites": [["Ca", "4e", 0, 0.1969, 0.25], ["Cu", "4e", 0, 0.5948, 0.25], ["Ge", "8f", 0.2178, 0.0988, 0.7871], ["O", "8f", 0.1053, 0.4054, 0.118], ["O", "8f", 0.142, 0.2621, 0.662], ["O", "8f", 0.1428, 0.0281, 0.0222]], "relaxed_in": "r²SCAN+U (U = 3 eV on Cu)", "starting_structure": "a measured one from the Crystallography Open Database"}, "ground_state": {"method": "r²SCAN+U", "program": "dft", "energy_above_hull_meV_per_atom": 34, "magnetic_order": "antiferromagnetic"}, "notes_on_the_results": {"notes": ["In the calculated order, spins are opposed in all of the Cu–Cu pairs at 3.19 Å. The real crystal's pattern can be another.", "It isn't an altermagnet, since an inversion takes one spin's atoms to the other's, which makes the two spins' bands the same at every k-point. None of the orders that were searched is one.", "The remaining notes are on the crystal's structure and ground state.", "Another structure of this formula, a measured one (COD 2100248) in space group P2_1/c, lies 8 meV per atom below the crystal."]}}